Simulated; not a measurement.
{"formula": "SrYbF5", "space_group": "C2/c", "property": "relaxed structure and formation energy", "method": {"name": "r²SCAN", "program": "our DFT code", "known_error": "On oxides and halides in our tests, it missed measured formation enthalpies by 0.07 eV per atom and volumes by 1% on average. Its competing phases and elements may have used any of our builds. Put on one zero, their energies agreed within 0.13 meV per atom in nine of ten, but about one magnetic run in fifty ended in another state."}, "notes": ["A learned potential took the relaxation's first steps, and DFT finished it. No distortion of lower symmetry was looked for, except any that an order of spins or orbitals brings, so the crystal may be unstable against one.", "The values with spin–orbit coupling rest on a further run, with no atom moved and the spins started along c. All the others leave it out. In our tests on six compounds, our DFT code and VASP differed by 0.01 eV per atom on average in the coupling's effect on the formation energy.", "The hull is built from a list of measured and predicted phases of these elements, in the same method. Most of those were relaxed by a learned potential and then loosely by DFT, which in a few left the potential's cell as it was.", "A label such as F1 counts that element's sites, in the structure's order.", "The formation energy is relative to fcc Sr (ferromagnetic in r²SCAN, unlike the real metal; the moments lower that metal by about 8 meV per Sr atom), fcc Yb and F₂ molecules.", "Our list of phases has no other structure of this formula, so none was compared.", "r²SCAN binds trivalent Yb too weakly, by about 0.6 eV for each Yb atom beyond its usual error, and divalent YbCl₂ by 0.4, in our tests against measurement. It also puts Yb's filled 4f levels too high, which narrows the gap of a compound of divalent Yb or closes it.", "Beside the open 4f shell of trivalent Ce, Eu or Yb, the gap in r²SCAN usually opens at the 4f levels, and was 4 to 8 times too narrow in our tests on five oxides.", "With spin–orbit coupling a gap in r²SCAN is usually too narrow, so it needn't be nearer the real one than the gap without.", "r²SCAN can choose the wrong magnetic order, or give one to a crystal that really has none."], "caution": "Some of these results are doubtful; see the notes after them.", "structure": {"cell": {"a": 4.265, "b": 15.532, "c": 5.627, "beta": 93.24}, "sites": [["Sr", "4e", 0, 0.1756, 0.25], ["Yb", "4e", 0, 0.4245, 0.25], ["F", "4e", 0, 0.8784, 0.25], ["F", "8f", 0.01, 0.3116, 0.0032], ["F", "8f", 0.2327, 0.4623, 0.6015]], "relaxed_in": "r²SCAN", "before_relaxation": {"source": "a guess, made by putting other elements into another crystal's structure, and relaxing or resizing it with learned potentials", "space_group": "C2/c", "cell": {"a": 4.251, "b": 15.593, "c": 5.664, "beta": 93.28}, "sites": [["Sr", "4e", 0, 0.1759, 0.25], ["Yb", "4e", 0, 0.4248, 0.25], ["F", "4e", 0, 0.878, 0.25], ["F", "8f", 0.0094, 0.3119, 0.0044], ["F", "8f", 0.2321, 0.4622, 0.6011]]}}, "values": {"formation_energy_eV_per_atom": -4.199, "energy_above_hull_meV_per_atom": 0, "cohesive_energy_eV_per_atom": 5.37, "band_gap_eV": 1.21, "gap_is_direct": true, "least_direct_gap_eV": 1.21, "density_g_per_cm3": 6.35, "volume_Å3_per_atom": 13.29, "magnetic_order": "ferromagnetic", "kind_of_order_is_decided_in_this_method": false, "net_moment_μB_per_formula_unit": 1.0, "formation_energy_with_spin_orbit_eV_per_atom": -4.216, "band_gap_with_spin_orbit_eV": 0.88, "dimensions_of_bonding": 3, "is_polar": false, "nearest_neighbours_Å": {"Yb–F": 2.21, "Sr–F": 2.53}, "neighbours": {"Sr": "10 F (8 at 2.53 to 2.60 and 2 at 2.94 Å)", "Yb": "8 F (2 at 2.21, 4 at 2.24 and 2 at 2.25 Å) [YbF₈ square antiprism]", "F1": "2 Yb at 2.25 Å (143° apart) and 2 Sr at 2.94 Å", "F2": "1 Yb at 2.24 Å and 3 Sr (1 at 2.53, 1 at 2.54 and 1 at 2.60 Å)", "F3": "2 Yb at 2.21 and 2.24 Å (111° apart) and 1 Sr at 2.55 Å"}, "shortest_distances_of_other_pairs_Å": {"Yb–Yb": 3.66, "Sr–Yb": 3.77}, "lowest_mixture_of_other_formulas": [{"formula": "YbF3", "space_group": "Pnma", "share_of_atoms": 0.571, "formation_energy_eV_per_atom": -4.123, "structure_is_from": "the Materials Project"}, {"formula": "SrF2", "space_group": "Fm-3m", "share_of_atoms": 0.429, "formation_energy_eV_per_atom": -4.24, "structure_is_from": "the Materials Project"}], "energy_above_that_mixture_meV_per_atom": -26}, "notes_on_the_results": {"notes": ["The lowest orders that were compared lie within 1 meV per magnetic atom of each other, so in this method the crystal would order only below about 10 K, if at all, unless other pairs of spins couple more strongly.", "Through its 10 F, Sr shares faces with 2 Yb, edges with 6 Sr and 3 Yb, and corners with 2 Sr and 2 Yb. Through its 8 F, Yb shares faces with 2 Sr, edges with 3 Sr and 2 Yb, and corners with 2 Sr and 2 Yb.", "The relaxed crystal is itself among the listed phases, one built by analogy with a form of SrErF₅.", "The magnetic order is undecided, since the lowest states are too close to rank with confidence.", "The band gap is direct, at the zone-boundary point k = (0, 1, 0). Both edges of the gap belong to the minority spin. The valence bands are as high at Γ, to within 0.01 eV. The conduction bands are as low at the zone-boundary point k = (0, 1, 0.5), to within 0.01 eV. Here k is in the reciprocal axes of the conventional cell."]}, "run_times": {"relaxation_and_ground_state": ["The learned potential PET-MAD, first guess at the structure, which DFT may not use (14 atoms): 12 s on 4 vCPUs (Intel Xeon).", "Our DFT code, r²SCAN single point, 8 runs: from 9 s (14 atoms, 36 k-points, light settings) to 43 s (28 atoms, 18 k-points, spin-polarised, light settings) on 4 vCPUs (Intel Xeon), summing to 3.2 min.", "Our DFT code, r²SCAN single point, 7 runs (spin-polarised): from 5 s (28 atoms, 18 k-points, light settings) to 16 s (14 atoms, 216 k-points) on 16 vCPUs (AMD EPYC), summing to 62 s.", "Our DFT code, r²SCAN relaxation (14 atoms, 48 k-points, spin-polarised, 7 steps): 8 s on 16 vCPUs (AMD EPYC).", "Our DFT code, r²SCAN single point with band energies, 2 runs (14 atoms, 216 k-points, spin-polarised): 18 s (bands at 96 k-points) and 24 s (bands at 50 k-points) on 16 vCPUs (AMD EPYC).", "Our DFT code, r²SCAN single point with band energies (14 atoms, 36 k-points, bands at 17 k-points, spin-polarised): 42 s on 4 vCPUs (Intel Xeon).", "Our DFT code, r²SCAN+SOC single point with band energies, 2 runs (14 atoms, 36 k-points): 14 s (with a search for the band edges over many further k-points) and 29 s (bands at 17 k-points) on 16 vCPUs (AMD EPYC).", "Together these used 58 vCPU-minutes."]}}